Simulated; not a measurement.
{"series": "Ta((CH3)3CN)(CH3NCH2)(N(CH3)2)2* → Ta((CH3)3CN)(N(CH3)2)2* + CH3NCH2*, on the clean faces of conductors", "what_changes": "the face", "about": "These values are gathered from the members' own records, and the series may have further members that aren't given here. A pair of members is compared in the methods that have both. The methods disagree on it if two put it in opposite orders, each by more than any stated margin, and it's otherwise too close to tell if one is within that margin. Signs are counted likewise. A percentage is null where the mean size is within the margin. Agreement between methods doesn't show that they're right.", "quantities": [{"quantity": "the reaction's energy, in eV", "methods_and_checks": ["Plane-wave PAW DFT. rev-vdW-DF2 made the structures and vibrations, from starts that learned potentials proposed, and r²SCAN+rVV10, optB88-vdW and RPBE are single points on those structures. optB88-vdW is close kin to rev-vdW-DF2, so their agreement shows little, and RPBE has no dispersion, so it binds large fragments too weakly. A star marks what is adsorbed. Each fragment is alone in its cell on a clean face, where a film that grows is crowded and rough. Energies are electronic, with no zero-point energy unless they say so. Against 9 binding energies of H, O and small molecules on Ru, Rh and Ir, derived from measurements, the mean absolute error was 0.33 eV (29% of the mean size) in rev-vdW-DF2, 0.49 (43%) in r²SCAN+rVV10, 0.33 (29%) in optB88-vdW and 0.29 (25%) in RPBE. In rev-vdW-DF2, all of them were too strong. RPBE's error is mostly that of NH₃ and two alkanes, which it binds too weakly or not at all. In rev-vdW-DF2, 7 differences between them of over 0.2 eV (0.61 on average) were 25% off, and 100% had the right sign. So rev-vdW-DF2 missed our pass mark (0.2 eV and 25%, with differences under 50% off and 85% right in sign). Trends between faces are barely tested. No measured case had a halogen, a precursor or a large ligand, or was on Mo or a compound. In all 26 whole reactions that were checked against tabulated enthalpies (of metal halides, carbonyls and RuO₄), all four methods put the way from the gaseous precursor to the film too far uphill, by a mean 1.6 to 1.9 eV a molecule (47% to 57% of the mean size). Their spread doesn't show this error, and how it's shared among the steps is unknown."], "members": [{"member": "Al₃Ta(110)", "rev-vdW-DF2": 0.25, "r²SCAN+rVV10": 0.33, "optB88-vdW": 0.3, "RPBE": -0.08}, {"member": "TaSi₂(10-12)", "rev-vdW-DF2": -1.23, "r²SCAN+rVV10": -1.29, "optB88-vdW": -1.08, "RPBE": -0.74}, {"member": "ε-TaN(10-11)", "rev-vdW-DF2": -2.18, "r²SCAN+rVV10": -2.34, "optB88-vdW": -2.13, "RPBE": -1.8}], "agreement": {"margin": 0.05, "all methods but RPBE": {"on_each_member's_sign": {"agree": 3, "disagree": 0}, "on_each_pair's_order": {"agree": 3, "disagree": 0}}, "all methods": {"on_each_member's_sign": {"agree": 2, "disagree": 1}, "on_each_pair's_order": {"agree": 3, "disagree": 0}}, "r²SCAN+rVV10 against rev-vdW-DF2": {"on_each_member's_sign": {"agree": 3, "disagree": 0}, "on_each_pair's_order": {"agree": 3, "disagree": 0}, "mean_difference": -0.0467, "mean_absolute_difference_as_percent_of_the_mean_size": 8.2, "mean_absolute_difference_in_changes_between_members_as_percent_of_their_mean_size": 9.9}, "optB88-vdW against rev-vdW-DF2": {"on_each_member's_sign": {"agree": 3, "disagree": 0}, "on_each_pair's_order": {"agree": 3, "disagree": 0}, "mean_difference": 0.0833, "mean_absolute_difference_as_percent_of_the_mean_size": 6.8, "mean_absolute_difference_in_changes_between_members_as_percent_of_their_mean_size": 4.1}, "RPBE against rev-vdW-DF2": {"on_each_member's_sign": {"agree": 2, "disagree": 1}, "on_each_pair's_order": {"agree": 3, "disagree": 0}, "mean_difference": 0.18, "mean_absolute_difference_as_percent_of_the_mean_size": 32.8, "mean_absolute_difference_in_changes_between_members_as_percent_of_their_mean_size": 33.7}}}, {"quantity": "the barrier, as the rise from the reactants to the highest of them, the top and the products, in eV", "methods_and_checks": ["Plane-wave PAW DFT. rev-vdW-DF2 made the structures and vibrations, from starts that learned potentials proposed, and r²SCAN+rVV10, optB88-vdW and RPBE are single points on those structures. optB88-vdW is close kin to rev-vdW-DF2, so their agreement shows little, and RPBE has no dispersion, so it binds large fragments too weakly. A star marks what is adsorbed. Each fragment is alone in its cell on a clean face, where a film that grows is crowded and rough. Energies are electronic, with no zero-point energy unless they say so. Against 15 barriers of small molecules on Ru, Rh, Ir and NiAl, derived from measurements (three are those of functionals that match molecular beams, one of them RPBE), the mean absolute error was 0.41 eV (46% of the mean size) in rev-vdW-DF2, 0.50 (55%) in r²SCAN+rVV10, 0.35 (39%) in optB88-vdW and 0.16 (18%) in RPBE. On average rev-vdW-DF2 put the 7 from the gas 0.56 eV (77%) too low, the 5 splittings on the surface 0.29 eV (31%) too low and the 3 recombinations 0.28 eV (22%) too high. In rev-vdW-DF2, 29 differences between them of over 0.2 eV (0.87 on average) were 58% off, and 86% had the right sign. So rev-vdW-DF2 missed our pass mark (0.2 eV and 25%, with differences under 50% off and 85% right in sign). RPBE met it. Trends between faces are barely tested. No measured case had a halogen, a precursor or a large ligand, or was on Mo or a silicide. In all 26 whole reactions that were checked against tabulated enthalpies (of metal halides, carbonyls and RuO₄), all four methods put the way from the gaseous precursor to the film too far uphill, by a mean 1.6 to 1.9 eV a molecule (47% to 57% of the mean size). Their spread doesn't show this error, and how it's shared among the steps is unknown."], "members": [{"member": "Al₃Ta(110)", "note": "On a rigid slab the saddle has no imaginary mode, so its lowest one is left out of the rates.", "rev-vdW-DF2": 1.16, "r²SCAN+rVV10": 1.27, "optB88-vdW": 1.12, "RPBE": 0.9}, {"member": "TaSi₂(10-12)", "rev-vdW-DF2": 0.78, "r²SCAN+rVV10": 0.89, "optB88-vdW": 0.79, "RPBE": 1.13}, {"member": "ε-TaN(10-11)", "rev-vdW-DF2": 0.26, "r²SCAN+rVV10": 0.29, "optB88-vdW": 0.26, "RPBE": 0.17}], "agreement": {"margin": 0.05, "all methods but RPBE": {"on_each_member's_sign": {"agree": 3, "disagree": 0}, "on_each_pair's_order": {"agree": 3, "disagree": 0}}, "all methods": {"on_each_member's_sign": {"agree": 3, "disagree": 0}, "on_each_pair's_order": {"agree": 2, "disagree": 1}}, "r²SCAN+rVV10 against rev-vdW-DF2": {"on_each_member's_sign": {"agree": 3, "disagree": 0}, "on_each_pair's_order": {"agree": 3, "disagree": 0}, "mean_difference": 0.0833, "mean_absolute_difference_as_percent_of_the_mean_size": 11.4, "mean_absolute_difference_in_changes_between_members_as_percent_of_their_mean_size": 8.9}, "optB88-vdW against rev-vdW-DF2": {"on_each_member's_sign": {"agree": 3, "disagree": 0}, "on_each_pair's_order": {"agree": 3, "disagree": 0}, "mean_difference": -0.01, "mean_absolute_difference_as_percent_of_the_mean_size": 2.3, "mean_absolute_difference_in_changes_between_members_as_percent_of_their_mean_size": 5.6}, "RPBE against rev-vdW-DF2": {"on_each_member's_sign": {"agree": 3, "disagree": 0}, "on_each_pair's_order": {"agree": 2, "disagree": 1}, "mean_difference": 0.0, "mean_absolute_difference_as_percent_of_the_mean_size": 31.8, "mean_absolute_difference_in_changes_between_members_as_percent_of_their_mean_size": 67.8}}}]}